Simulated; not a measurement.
{"formula": "Au12In3Sn", "space_group": "Pmm2", "property": "Bader charges", "method": {"name": "r²SCAN, with Bader's analysis of the density", "program": "our DFT code", "known_error": "In our tests on over 100 crystals, our DFT code's and VASP's mean charges of an element differed by 0.01 e in the median, and by about 0.3 e at most, in perchlorates, where our DFT code's match a calculation with all the electrons."}, "notes": ["A Bader charge is not an oxidation state: in a salt it's usually smaller, and in an alloy it also counts how the atoms share the space.", "Our own script averages the atoms' charges, and gives any maximum of the density on a bond between two like atoms of a non-metal or metalloid to those atoms.", "Electrons between the atoms, as in an electride, count as an atom's unless the density has a maximum there.", "The values leave out spin–orbit coupling."], "values": {"mean_charges_e": {"Au": -0.3, "In": 0.94, "Sn": 0.83}, "mean_basin_volumes_Å3": {"Au": 19.5, "In": 15.3, "Sn": 17.3}}, "structure": {"cell": {"a": 4.721, "b": 12.249, "c": 5.134}, "sites": [["Au", "1a", 0, 0, -0.0189], ["Au", "1b", 0, 0.5, 0], ["Au", "2g", 0, 0.1229, 0.4866], ["Au", "2g", 0, 0.3719, 0.4953], ["Au", "2h", 0.5, 0.1238, 0.1581], ["Au", "2h", 0.5, 0.2461, 0.6661], ["Au", "2h", 0.5, 0.3703, 0.1636], ["In", "1c", 0.5, 0, 0.6506], ["In", "2g", 0, 0.2494, 0.9971], ["Sn", "1d", 0.5, 0.5, 0.655]], "relaxed_in": "r²SCAN", "starting_structure": "a calculated one from the Materials Project"}, "ground_state": {"method": "r²SCAN", "program": "our DFT code", "energy_above_hull_meV_per_atom": 17, "magnetic_order": "none"}, "run_times": {"this_property": ["Our DFT code, r²SCAN single point with Bader charges (16 atoms, 294 k-points): 22 s on 16 vCPUs (AMD EPYC)."]}}